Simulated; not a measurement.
{"formula": "Bi4ZnO9", "space_group": "P2/c", "property": "refractive index and optical absorption", "method": {"name": "r²SCAN by independent particles, moved to HSE06's gap, without excitons, local fields, phonons or spin–orbit coupling", "program": "dft", "known_error": "In our tests on 54 crystals with direct gaps over 1.2 eV, it missed the refractive index measured below the gap by 3% on average, while Abbe numbers were about a quarter too high, and absorption near the edge was often only half the measured."}, "notes": ["If p, d or f levels of Bi form a band edge, spin–orbit coupling mixes them, which can brighten a weak or forbidden transition, though not one that parity forbids, and can shrink the spread between polarisations.", "The onsets share the error of HSE06's gap. In our tests on 150 semiconductors to which it gave 1 to 4 eV, HSE06 missed the measured gap by 0.3 eV on average, and was up to about 1 eV too narrow in ionic ones.", "Coordinates of k are in the reciprocal axes of the conventional cell.", "The remaining notes are on the crystal's structure and ground state.", "The gap of an oxide of Zn, Cd, In or tetravalent Sn in r²SCAN is often half the real one."], "values": {"refractive_index_at_long_wavelengths": 2.38, "electronic_permittivity": 5.68, "refractive_index_at_589_nm": 2.63, "refractive_index_at_589_nm_by_polarisation": {"at 8° from a": 2.53, "along b": 2.65, "nearly perpendicular to the ab plane": 2.7}, "birefringence_at_long_wavelengths": 0.095, "birefringence_at_589_nm": 0.169, "abbe_number": null, "onset_of_direct_absorption_at_1_per_μm_eV": 2.39, "onset_above_band_gap_eV": 0.01, "onset_of_direct_absorption_at_10_per_μm_eV": 2.64, "direct_absorption_at_589_nm_per_μm": 0, "efficiency_of_an_ideal_solar_cell_0.5_μm_thick_by_direct_absorption_percent": 14.1}, "structure": {"cell": {"a": 8.087, "b": 5.69, "c": 11.118, "beta": 128.01}, "sites": [["Bi", "4g", 0.2049, 0.1856, 0.0628], ["Bi", "4g", 0.3701, 0.283, 0.849], ["Zn", "2e", 0, 0.2103, 0.25], ["O", "2f", 0.5, 0.0515, 0.25], ["O", "4g", 0.1212, 0.1452, 0.612], ["O", "4g", 0.1686, 0.3785, 0.2038], ["O", "4g", 0.2407, 0.0016, 0.4136], ["O", "4g", 0.3097, 0.4537, -0.0009]], "relaxed_in": "r²SCAN", "starting_structure": "a calculated one from the Alexandria database"}, "ground_state": {"method": "r²SCAN", "program": "dft", "energy_above_hull_meV_per_atom": 64, "magnetic_order": "none"}, "notes_on_the_results": {"notes": ["Every transition is moved up by 0.73 eV, which makes the least direct gap 2.39 eV, as in HSE06. That is also its band gap, to within 0.02 eV.", "The transition across r²SCAN's least direct gap, at a point near k = (0.37, 0.5, −0.78), is weak: its Kane energy 2|p|²/m is 0.22 eV, as a mean over polarisations. No transition at that point up to 3.0 eV higher has a mean Kane energy of 1 eV.", "Some polarisation reaches 1 per μm at 2.39 eV, and at 2.56 eV all of them do, a spread of 0.17 eV. The first polarisation lies at 26° from c and the last at 8° from a, 85° apart.", "Up to 9 eV, the mean ε₂, smoothed by 0.1 eV, has peaks of 3.6 at 3.0 eV, 3.7 at 3.8 eV and 6.6 at 7.0 eV.", "The mean index rises by 0.4664 from 656 to 486 nm, for an Abbe number of 3.5, which doesn't count, since the crystal absorbs at or near those wavelengths.", "Sunlight (AM1.5G) offers 7.8 mA/cm² above the band gap of 2.38 eV, of which a film 500 nm thick on a mirror, with no reflection at its front, absorbs 7.4. With only the radiative loss of a perfect absorber with that gap, a film's efficiency would be 14.1%."]}, "run_times": {"this_property": ["HSE06 single point with band energies (28 atoms, 24 k-points, bands at 9 k-points): 46 s on 16 vCPUs (AMD EPYC).", "r²SCAN single point with independent-particle optics (28 atoms, 48 k-points, 24-point k-mesh for the optics, 212 bands, k·p interpolation between the k-points): 39 s on 16 vCPUs (AMD EPYC).", "r²SCAN single point with independent-particle optics (28 atoms, 48 k-points, 1 k-point for the optics, 41 empty bands): 17 s on 16 vCPUs (AMD EPYC).", "Together these used 27 vCPU-minutes."]}}